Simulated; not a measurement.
{"formula": "Bi2Rh2O7", "space_group": "Fd-3m", "property": "orbital make-up of the electronic states", "method": {"name": "r²SCAN, with Löwdin's projections of the states", "program": "our DFT code", "known_error": "In our tests on 61 crystals, our DFT code and VASP agreed within 0.05 eV on a centre and 1 point on a share nine times in ten, but another choice of orbitals often changes a share by 10 to 60% of itself, and typically moves a centre by 0.1 eV, or by 0.3 for an early metal's d and 0.7 for a metal's p."}, "notes": ["Our DFT code projects the states on free atoms' orbitals, made orthogonal by Löwdin's method, and our own script averages over energy, so counts and shares are approximate.", "The values leave out spin–orbit coupling.", "The remaining notes are on the crystal's structure and ground state.", "Without a U, r²SCAN can turn an insulating oxide or halide with moments into a metal.", "r²SCAN can give a metal moments that are too large, or that the real one lacks, and can choose the wrong order."], "caution": "The crystal's structure or ground state is in some doubt; see the notes after the results.", "structure": {"origin_choice": 2, "cell": {"a": 10.274}, "sites": [["Bi", "16c", 0, 0, 0], ["Rh", "16d", 0.5, 0.5, 0.5], ["O", "8a", 0.125, 0.125, 0.125], ["O", "48f", 0.4187, 0.125, 0.125]], "relaxed_in": "r²SCAN", "starting_structure": "a calculated one from the Materials Project"}, "values": {"filled_shells": null, "shares_at_the_fermi_level_percent": null}, "ground_state": {"method": "r²SCAN", "program": "our DFT code", "energy_above_hull_meV_per_atom": 0, "magnetic_order": "ferromagnetic", "kind_of_order_is_decided_in_this_method": false}, "notes_on_the_results": {"notes": ["A run for this analysis departs from the ground state's: a moment differs by 0.16 μB. So one of the two isn't converged, or they are in different states. For that reason its figures, which follow, don't count as the crystal's values. Filled states per atom, of the shells that this analysis covers, with their centre, and in brackets their mean energies around the 10% and the 90% mark: Bi 6s, 1.8 electrons at −9.25 eV (−11.17 to −1.91); Bi 6p, 1.3 electrons at −4.98 eV (−7.08 to −1.20); Rh 4d, 7.0 electrons at −3.18 eV (−6.77 to −0.75); O 2p, 4.9 electrons at −4.22 eV (−6.99 to −1.66). Energies are from the Fermi level, and states are counted down to −12 eV, or −17 for Bi 6s. A shell may have gaps between its marks, and a little weight in a distant band can pull either one far out.", "A run for this analysis departs from the ground state's: a moment differs by 0.16 μB. So one of the two isn't converged, or they are in different states. For that reason its figures, which follow, don't count as the crystal's values. States at the Fermi level, per eV and per atom of each element: Bi 6s 0.214, Bi 6p 0.031, Rh 4d 0.997 and O 2p 0.348. So the states there are 9% Bi 6s, 1% Bi 6p, 40% Rh 4d, 49% O 2p and 2% in other orbitals. All the states, of both spins, per eV and atom: 0.456 at the Fermi level. Below it they average 0.581 over 0.3 eV and 0.566 over 1.5 eV, and above it 0.368 and 0.123. Within 1.5 eV of the Fermi level, and averaged over about 0.1 eV, that density is highest (1.02) at −1.25 eV, and stays above half of that from −1.48 to −0.78 eV. It is lowest (0.000) at +1.15 eV.", "The remaining notes are on the crystal's structure and ground state.", "The magnetic order is undecided, since the lowest states are too close to rank with confidence."]}, "run_times": {"this_property": ["Our DFT code, r²SCAN single point with density of states, 3 runs (22 atoms, 11×11×11 k-mesh for the density of states, spin-polarised): from 53 s (6×6×6 k-mesh) to 65 s (9×9×9 k-mesh) on 16 vCPUs (AMD EPYC), summing to 2.9 min."]}}